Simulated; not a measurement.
{"formula": "C14H17BrCl2N2S", "space_group": "P-1", "property": "spin–orbit splittings at the band edges", "method": {"name": "r²SCAN with spin–orbit coupling", "program": "dft", "known_error": "In our tests on 11 semiconductors with no atom heavier than tellurium, r²SCAN's split-off energies were typically 5% under the measured ones (in Carrier and Wei, arXiv:cond-mat/0403409), while its gaps are usually too narrow, and its spin splittings have had only one test against measurement (Sakano et al., arXiv:1205.3005)."}, "notes": ["The bands, and so the gap, were made self-consistent with spin–orbit coupling, with no atom moved.", "The crystal has an inversion, which with time reversal keeps every level twofold, so no band's spins are split.", "Coordinates of k are in the reciprocal axes of the conventional cell.", "The remaining notes are on the crystal's structure and ground state.", "In a crystal of molecules, the gap in r²SCAN+rVV10 was typically 35 to 45% narrower than by G₀W₀ in our tests."], "values": {"r²SCAN_gap_without_the_coupling_eV": 3.76, "r²SCAN_gap_with_the_coupling_eV": 3.75, "valence_top_at": "zone-boundary point k = (0, 0.5, 0)", "conduction_bottom_at": "zone-boundary point k = (0, 0.5, −0.5)", "valence_spin_splitting_meV": 0, "valence_spin_splitting_coefficient_α_eV_Å": 0, "conduction_spin_splitting_meV": 0, "conduction_spin_splitting_coefficient_α_eV_Å": 0}, "structure": {"cell": {"a": 8.658, "b": 9.304, "c": 11.606, "alpha": 103.27, "beta": 90.19, "gamma": 117.27}, "sites": [["C", "2i", -0.0034, 0.8131, 0.5532], ["C", "2i", 0.0146, 0.4376, 0.7224], ["C", "2i", 0.0464, 0.82, 0.4395], ["C", "2i", 0.0736, 0.3101, 0.6687], ["C", "2i", 0.0854, 0.5722, 0.8186], ["C", "2i", 0.1044, 0.9287, 0.6555], ["C", "2i", 0.16, 0.4105, 0.2405], ["C", "2i", 0.2087, 0.9517, 0.4323], ["C", "2i", 0.2355, 0.7343, 0.0252], ["C", "2i", 0.2562, 0.6522, 0.9], ["C", "2i", 0.2669, 0.0534, 0.6434], ["C", "2i", 0.3172, 0.5249, 0.9101], ["C", "2i", 0.3215, 0.068, 0.5326], ["C", "2i", 0.3953, 0.7873, 0.8475], ["H", "2i", 0.0152, 0.7609, 0.9035], ["H", "2i", 0.0823, 0.2488, 0.7365], ["H", "2i", 0.0632, 0.9264, 0.7434], ["H", "2i", 0.1326, 0.2838, 0.4405], ["H", "2i", 0.1326, 0.644, 0.0642], ["H", "2i", 0.2046, 0.3731, 0.6424], ["H", "2i", 0.2069, 0.8376, 0.0274], ["H", "2i", 0.2177, 0.4199, 0.9395], ["H", "2i", 0.2357, 0.2366, 0.1739], ["H", "2i", 0.3531, 0.4753, 0.8263], ["H", "2i", 0.3581, 0.7866, 0.0831], ["H", "2i", 0.3624, 0.3875, 0.306], ["H", "2i", 0.3585, 0.8836, 0.8417], ["H", "2i", 0.413, 0.7323, 0.758], ["H", "2i", 0.4342, 0.5873, 0.9756], ["H", "2i", 0.4448, 0.1701, 0.5238], ["H", "2i", 0.4796, 0.1515, 0.095], ["N", "2i", 0.0165, 0.3463, 0.1628], ["N", "2i", 0.2719, 0.3487, 0.2335], ["S", "2i", 0.1781, 0.5819, 0.346], ["Br", "1a", 0, 0, 0], ["Br", "1h", 0.5, 0.5, 0.5], ["Cl", "2i", 0.2733, 0.9763, 0.2938], ["Cl", "2i", 0.4031, 0.1993, 0.7702]], "relaxed_in": "r²SCAN+rVV10", "starting_structure": "a measured one from the Crystallography Open Database"}, "ground_state": {"method": "r²SCAN+rVV10", "program": "dft", "energy_above_hull_meV_per_atom": 181, "magnetic_order": "none"}, "notes_on_the_results": {"notes": ["Without the coupling, neither edge is a threefold level that lies clear of the other bands, so no split-off energy is given."]}, "run_times": {"this_property": ["r²SCAN single point, 2 runs (74 atoms): 25 s (18 k-points) and 35 s (60 k-points) on 16 vCPUs (Intel Xeon).", "r²SCAN single point with band energies, 3 runs (74 atoms, 18 k-points): from 24 s (bands at 15 k-points) to 40 s (bands at 65 k-points) on 16 vCPUs (Intel Xeon), summing to 98 s.", "r²SCAN+SOC single point with band energies (74 atoms, 18 k-points, with a search for the band edges over many further k-points): 61 s on 16 vCPUs (Intel Xeon).", "Together these used 58 vCPU-minutes."]}}